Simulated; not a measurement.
{"formula": "EuPtCd", "space_group": "Pnma", "property": "plasma frequency and Fermi velocity", "method": {"name": "r²SCAN", "program": "The DFT code and BoltzTraP2 26.3.1", "known_error": "In our tests on 28 metals, its plasma frequencies missed the measured ones by 13% in the median and were mostly too high, most of all in the magnets Fe and FeSn, at 1.7 and 2.6 times the measured."}, "notes": ["BoltzTraP2 interpolated the bands from 882 irreducible k-points. The sums over the Fermi surface are at 300 K, without spin–orbit coupling. The plasma frequency is Drude's, unscreened. All electrons are taken to have one mean free path λ, which isn't calculated. Correlations that make electrons heavier are left out.", "These are the figures of the magnetic order that is given, and can change much with that order.", "The remaining notes are on the crystal's structure and ground state.", "r²SCAN puts Eu's filled 4f levels too high, which narrows the gap of a compound of divalent Eu or closes it, and its volume can be 5% too small.", "r²SCAN can choose the wrong magnetic order in a metal."], "caution": "The crystal's structure or ground state is in some doubt; see the notes after the results.", "structure": {"cell": {"a": 7.369, "b": 4.33, "c": 8.67}, "sites": [["Eu", "4c", 0.0384, 0.25, 0.1791], ["Pt", "4c", 0.2561, 0.25, 0.8714], ["Cd", "4c", 0.1382, 0.25, 0.5619]], "relaxed_in": "r²SCAN", "starting_structure": "a calculated one from the Materials Project"}, "values": {"plasma_frequency_eV": 3.32, "rms_fermi_velocity_1e5_m_per_s": 4.16, "resistivity_times_mean_free_path_1e-16_ohm_m2": 21.2, "lowest_plasma_frequency_eV": 3.12, "highest_plasma_frequency_eV": 3.62, "resistivity_times_mean_free_path_along_best_axis_1e-16_ohm_m2": 17.8, "resistivity_times_mean_free_path_along_worst_axis_1e-16_ohm_m2": 23.6, "spin_polarisation_of_current_percent": -28}, "ground_state": {"method": "r²SCAN", "program": "dft", "energy_above_hull_meV_per_atom": 0, "magnetic_order": "ferromagnetic", "kind_of_order_is_decided_in_this_method": false}, "notes_on_the_results": {"notes": ["The plasma frequency is 3.62 eV along b, 3.20 along a and 3.12 along c, with a root mean square of 3.32.", "The resistivity times λ is 17.8 × 10⁻¹⁶ Ω m² along b, 23.3 along c and 23.6 along a, with a harmonic mean of 21.2.", "The mean plasma frequency is 1.99 eV for the majority spin and 2.66 eV for the minority spin, which add in squares. In these sums the two spins have 0.40 and 0.16 states per eV and atom, with root-mean-square velocities of 2.95 and 6.28 × 10⁵ m/s. With one relaxation time, the current's spin polarisation is 28%, in favour of the minority spin.", "The remaining notes are on the crystal's structure and ground state.", "Learned potentials relaxed some other structures of this formula and put them higher, and DFT didn't calculate them, so one may still be lower.", "The magnetic order is undecided, since the lowest states are too close to rank with confidence.", "Spin–orbit coupling takes the ground state's density of states at the Fermi level from 0.58 to 0.85 per eV per atom. So large a change may come from a sharp peak, and is then unreliable."]}, "run_times": {"this_property": ["r²SCAN single point with band energies, 10 runs (12 atoms, 320 k-points, spin-polarised): from 38 s (bands at 60 k-points) to 75 s (bands at 320 k-points) on 16 vCPUs, summing to 11 min.", "BoltzTraP2, band interpolation and Boltzmann transport, 4 runs (12 atoms): from 24 s (39 bands, 140 irreducible k-points) to 37 s (41 bands, 882 irreducible k-points) on 4 vCPUs (AMD EPYC), summing to 1.9 min.", "Together these used 3.0 vCPU-hours."]}}